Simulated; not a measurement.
{"molecule": "MoO2Cl2(SMe2)", "what": "How dichloro(dimethyl sulfide)dioxomolybdenum ionises, takes up an electron and breaks into ions, in the gas", "formula": "C2H6Cl2MoO2S", "ligands": {"SMe2": "dimethyl sulfide"}, "about": "Each species is calculated as one molecule in vacuum, in its lowest form found. Molecules are chosen to fill series, and some have never been made.", "series": ["The ions of MoO2Cl2L (L neutral), in the gas", "Ions by the loss of O from MoO2Cl2L (L neutral), in the gas", "Ions by the loss of Cl from MoO2Cl2L (L neutral), in the gas", "Ions by the loss of L from MoO2Cl2L (L neutral), in the gas"], "method": {"program": "PySCF 2.15.1, with density fitting. Our own code converges most of its orbitals, by direct minimisation, moves the atoms, and does some of its sums in a faster order.", "structures": "Relaxed in ωB97X-D3(BJ) and def2-TZVP (def2-SVP on C and H past 12 atoms), with core potentials beyond Kr, and with diffuse s and p functions for an anion. Differences of its forces gave the harmonic vibrations. Hirshfeld's charges and spins rest on spherical, spin-restricted Hartree–Fock atoms in their ground configurations, with fractional fillings.", "search": "A neutral's shapes, conformers and spins were searched with the learned potential OrbMol-v2, and then with DFT. Each ion was relaxed in its likely spins, first in def2-SVP, from the neutral's structure, from forms that the potential proposed and, with up to 8 atoms, from stretched and bent ones. It's the lowest form that any start reached, even if its bonds changed. Other isomers weren't searched for, and may lie lower. For MoO2Cl2(SMe2)⁻, a low form with other bonds that the search had passed over was then tried in ωB97M-V. DFT then also relaxed MoOCl2(SMe2)⁻ and MoO2Cl(SMe2)⁻ from the potential's forms with an S–C bond of the dimethyl sulfide broken. No neutral had such a start, so an affinity to one of those forms includes the energy of its change of bonds. Whatever its spin, such a further form is given only if, with the shared terms, it's over 0.05 eV below the first in ωB97M-V, and below it in another functional too.", "energies": "Differences of single points on those structures, with all electrons and scalar relativity (X2C), in x2c-TZVPPall with diffuse s, p and d functions (on H, x2c-TZVPall with a diffuse s). Each electronic state is the lowest found in ωB97X-D3(BJ), and the other methods start from it. Open shells are unrestricted, and so is a singlet where that was found to lower it. The main method is ωB97M-V, whose VV10 term is added after convergence, and B2GP-PLYP is a double hybrid. Each species has the spin that is lowest in ωB97M-V, unless all three other functionals put another lower. PBE0, and r²SCAN more so, tend to spread a hole or an extra electron too widely, which makes such ions too stable. An anion counts only if it holds its electron, in ωB97M-V and at its own structure, since the energy of one that doesn't depends on the basis.", "shared_terms": "Every method's value includes the same spin–orbit shift, from two-component X2C with Boettger's screening, in a split-valence basis, with 30% exact and 70% non-collinear Slater exchange, whose spin part is scaled where a transition metal's spin would otherwise change. In tests that scaling itself lowered a state by up to 0.14 eV (2% of an ionisation energy), and which states had it isn't recorded. The shift can also miss much of a degenerate level's lowering, which matters most in small radicals of heavy metals. Adiabatic values and thresholds are for 0 K, with the same unscaled zero-point energies. Vertical ones have none. An affinity is positive where the anion lies below the neutral.", "neutrals_whose_search_was_refined_in_PBE0-D3(BJ)_in_dft": ["MoO2Cl2(SMe2)", "MoO2Cl2", "Me2S"]}, "checks_against_measurements": ["On 24 measured vertical ionisation energies of transition metals' compounds (d⁰ and d¹⁰ halides and oxides, metallocenes and two carbonyls), ωB97M-V is off by a mean of 0.22 eV (2.3%), which passes the limit of 5% that was set beforehand, as do its trends. It had no case like this one, so this counts as unchecked.", "On 23 measured adiabatic ionisation energies of transition metals' compounds (small oxides, carbonyls, Cp compounds and three monofluorides), ωB97M-V is off by a mean of 0.22 eV (2.9%), which passes the limit of 5% that was set beforehand, as do its trends. It had no case like this one, so this counts as unchecked.", "On 36 measured adiabatic electron affinities of transition metals' compounds (mostly oxides and carbonyls, with only two halides), ωB97M-V is off by a mean of 0.20 eV (9.8%), which passes the limit of 12% that was set beforehand, as do its trends. It had no case like this one, so this counts as unchecked.", "On 14 measured vertical detachment energies (two thirds of them of metal halides' closed-shell anions), ωB97M-V is off by a mean of 0.13 eV (2.7%), but that is too few to judge. It gave no value for 1 more. Its mean signed error is -2.0%, and its largest is 0.22 eV. Its differences between related molecules are 17% off, and 5 of the 5 that are clearly not zero have the right sign. The other methods' mean errors are PBE0-D3(BJ) 11.1% on 14, r²SCAN-D4 15.0% on 14, B2GP-PLYP-D3(BJ) 5.4% on 14, CCSD(T) 1.2% on 14.", "On 16 measured thresholds of dissociative ionisation (of halomethanes, three hydrides and three carbonyls), ωB97M-V is off by a mean of 0.25 eV (2.1%), which passes the limit of 3% that was set beforehand, as do its trends. It had no case like this one, so this counts as unchecked.", "Vertical affinities and the other thresholds have no check of their own."], "check_of_the_search": "120 of these molecules, of up to 25 atoms, were drawn at random and calculated again from other starts, with twice the search. Of 63 main-group ones, 59 kept their ionisation energies and adiabatic affinity within 0.05 eV (about 0.5% of an ionisation energy), and in 1 a value changed by over 0.2 eV or only one search found the ion. Of 57 with a transition metal, 54 kept their ionisation energies and adiabatic affinity within 0.05 eV (about 0.5% of an ionisation energy), and in none a value changed by over 0.2 eV or only one search found the ion.", "check_in_a_second_code": "Psi4 1.11 repeated ωB97M-V's single points for 56 small molecules drawn at random, from its own first guess and with no search for the electronic state. Of 99 adiabatic ionisation energies and affinities, 88 agree within 0.02 eV (about 0.2% of an ionisation energy, or 1% of an affinity), and 9 differ by over 0.1 eV. In 8 of those Psi4's total energies are the higher, as they would be if it stopped in a higher state. The median difference is 0.3 meV. ", "doubts": ["Some of these results are doubtful; see the notes after them."], "ionisation": {"vertical_ionisation_energy": {"eV": {"ωB97M-V": 10.12, "PBE0-D3(BJ)": 9.86, "r²SCAN-D4": 9.67, "B2GP-PLYP-D3(BJ)": 10.07}, "agreement": "They agree on its sign, and span 0.45 eV (4% of ωB97M-V's).", "of_which_eV": {"spin–orbit": 0.0}}, "adiabatic_ionisation_energy": {"the_ion_is": "rearranged", "eV": {"ωB97M-V": 8.28, "PBE0-D3(BJ)": 8.33, "r²SCAN-D4": 8.54, "B2GP-PLYP-D3(BJ)": 8.86}, "agreement": "They agree on its sign, and span 0.58 eV (7% of ωB97M-V's).", "of_which_eV": {"zero-point": 0.0, "spin–orbit": 0.0}}, "the_ion's_relaxation_from_the_neutral's_structure_in_ωB97M-V_eV": -1.85, "the_orbital_that_is_emptied_in_ωB97M-V": {"percent_on": {"S 3p": 55, "Cl 3p": 24, "O 2p": 8, "H 1s": 7}, "rms_radius_Å": 2.2, "without_that_electron_it_is_a": "doublet"}, "notes": ["MoO2Cl2(SMe2)⁺ has 1 new O–S contact at a bonding distance (1.58 Å).", "A spectrum is unlikely to show the adiabatic value, since that form is so unlike the neutral, and a barrier may lie between them."]}, "attachment": {"vertical_electron_affinity": {"eV": {"ωB97M-V": 1.9, "PBE0-D3(BJ)": 1.72, "r²SCAN-D4": 1.48, "B2GP-PLYP-D3(BJ)": 1.39}, "agreement": "They agree on its sign, and span 0.51 eV (27% of ωB97M-V's).", "of_which_eV": {"spin–orbit": 0.0}}, "adiabatic_electron_affinity": {"the_ion_is": "loosely held pieces", "eV": {"ωB97M-V": 2.55, "PBE0-D3(BJ)": 2.31, "r²SCAN-D4": 2.13, "B2GP-PLYP-D3(BJ)": 2.01}, "agreement": "They agree on its sign, and span 0.54 eV (21% of ωB97M-V's).", "of_which_eV": {"zero-point": 0.07, "spin–orbit": 0.0}}, "anion's_vertical_detachment_energy": {"the_ion_is": "loosely held pieces", "eV": {"ωB97M-V": 3.56, "PBE0-D3(BJ)": 3.36, "r²SCAN-D4": 3.02, "B2GP-PLYP-D3(BJ)": 2.96}, "agreement": "They agree on its sign, and span 0.60 eV (17% of ωB97M-V's).", "of_which_eV": {"spin–orbit": 0.0}}, "the_ion's_relaxation_from_the_neutral's_structure_in_ωB97M-V_eV": -0.58, "the_extra_electron's_orbital_in_the_relaxed_anion_in_ωB97M-V": {"percent_on": {"Mo 4d": 60, "Cl 3p": 17, "O 2p": 16, "beyond the free atoms' filled and partly filled shells": 5}, "rms_radius_Å": 1.6, "without_that_electron_it_is_a": "singlet"}, "notes": ["MoO2Cl2(SMe2)⁻ has 1 stretched or broken Mo–S bond (5.09 Å). Without the long bond, its pieces are MoO2Cl2 (Hirshfeld charge -0.89) and C2H6S (Hirshfeld charge -0.11).", "A spectrum is unlikely to show the adiabatic value, since that form is so unlike the neutral, and a barrier may lie between them.", "In ωB97M-V a doublet form of MoO2Cl2(SMe2)⁻ with the neutral's bonds lies 0.09 eV higher at 0 K, and gives an affinity of 2.46 eV."]}, "breaking": {"a_threshold_is": "The least energy that an electron has to bring, for two parts at rest in their lowest forms. An ion can appear later than that, since no barrier or rate of breaking is calculated, and attachment happens only at the molecule's resonances, which aren't calculated either. A negative threshold means that the step gives out energy. To break a bond into neutrals or an ion pair, an electron usually has to excite the molecule first, which can take several eV more than the energy given. Only the breaks that are listed were calculated, and another, such as one within a ligand or the loss of H2 or HX, may need less.", "breaks": [{"parts": [{"species": "MoOCl2(SMe2)", "name": "dichloro(dimethyl sulfide)oxomolybdenum", "spins": {"MoOCl2(SMe2)": "singlet", "MoOCl2(SMe2)⁺": "doublet", "MoOCl2(SMe2)⁻": "doublet"}, "in_ωB97M-V_eV": {"adiabatic ionisation energy": 7.37, "adiabatic electron affinity, to MoOCl2(SMe2)⁻ (rearranged)": 2.82}, "notes": ["MoOCl2(SMe2)⁻ has 1 stretched or broken C–S bond (3.13 Å) and 1 new Mo–C contact at a bonding distance (2.15 Å).", "In ωB97M-V a doublet form of MoOCl2(SMe2)⁻ with its dimethyl sulfide whole lies 1.21 eV higher at 0 K, and gives an affinity of 1.61 eV."]}, {"species": "O", "name": "oxygen atom", "spins": {"O": "triplet", "O⁺": "quartet", "O⁻": "doublet"}, "in_ωB97M-V_eV": {"adiabatic ionisation energy": 13.79, "adiabatic electron affinity": 1.47}}], "thresholds": [{"bond dissociation energy at 0 K": "MoO2Cl2(SMe2) → MoOCl2(SMe2) + O", "eV": {"ωB97M-V": 5.17, "PBE0-D3(BJ)": 5.36, "r²SCAN-D4": 5.92, "B2GP-PLYP-D3(BJ)": 5.86}, "agreement": "They agree on its sign, and span 0.75 eV (15% of ωB97M-V's).", "of_which_eV": {"zero-point": -0.12, "spin–orbit": -0.01}}, {"dissociative ionisation": "e⁻ + MoO2Cl2(SMe2) → MoOCl2(SMe2)⁺ + O + 2 e⁻", "eV": {"ωB97M-V": 12.55, "PBE0-D3(BJ)": 12.47, "r²SCAN-D4": 12.83, "B2GP-PLYP-D3(BJ)": 12.93}, "agreement": "They agree on its sign, and span 0.46 eV (4% of ωB97M-V's).", "of_which_eV": {"zero-point": -0.1, "spin–orbit": 0.0}, "dissociation_energy_of_MoO2Cl2(SMe2)⁺_into_these_in_ωB97M-V_eV": 4.27}, {"dissociative ionisation": "e⁻ + MoO2Cl2(SMe2) → MoOCl2(SMe2) + O⁺ + 2 e⁻", "eV": {"ωB97M-V": 18.96, "PBE0-D3(BJ)": 19.19, "r²SCAN-D4": 19.6, "B2GP-PLYP-D3(BJ)": 19.51}, "agreement": "They agree on its sign, and span 0.64 eV (3% of ωB97M-V's).", "of_which_eV": {"zero-point": -0.12, "spin–orbit": -0.01}, "dissociation_energy_of_MoO2Cl2(SMe2)⁺_into_these_in_ωB97M-V_eV": 10.69}, {"dissociative attachment": "e⁻ + MoO2Cl2(SMe2) → MoOCl2(SMe2)⁻ (rearranged) + O", "eV": {"ωB97M-V": 2.35, "PBE0-D3(BJ)": 2.48, "r²SCAN-D4": 2.82, "B2GP-PLYP-D3(BJ)": 2.87}, "agreement": "They agree on its sign, and span 0.52 eV (22% of ωB97M-V's).", "of_which_eV": {"zero-point": -0.19, "spin–orbit": 0.0}, "dissociation_energy_of_MoO2Cl2(SMe2)⁻_into_these_in_ωB97M-V_eV": 4.9}, {"dissociative attachment": "e⁻ + MoO2Cl2(SMe2) → MoOCl2(SMe2) + O⁻", "eV": {"ωB97M-V": 3.71, "PBE0-D3(BJ)": 3.99, "r²SCAN-D4": 4.43, "B2GP-PLYP-D3(BJ)": 4.48}, "agreement": "They agree on its sign, and span 0.77 eV (21% of ωB97M-V's).", "of_which_eV": {"zero-point": -0.12, "spin–orbit": -0.01}, "dissociation_energy_of_MoO2Cl2(SMe2)⁻_into_these_in_ωB97M-V_eV": 6.25}, {"ion pair": "e⁻ + MoO2Cl2(SMe2) → MoOCl2(SMe2)⁺ + O⁻ + e⁻", "eV": {"ωB97M-V": 11.08, "PBE0-D3(BJ)": 11.1, "r²SCAN-D4": 11.34, "B2GP-PLYP-D3(BJ)": 11.55}, "agreement": "They agree on its sign, and span 0.47 eV (4% of ωB97M-V's).", "of_which_eV": {"zero-point": -0.1, "spin–orbit": 0.0}}]}, {"parts": [{"species": "MoO2Cl(SMe2)", "name": "chloro(dimethyl sulfide)dioxomolybdenum", "spins": {"MoO2Cl(SMe2)": "doublet", "MoO2Cl(SMe2)⁺": "singlet", "MoO2Cl(SMe2)⁻": "singlet"}, "in_ωB97M-V_eV": {"adiabatic ionisation energy": 7.39, "adiabatic electron affinity, to MoO2Cl(SMe2)⁻ (rearranged)": 2.64}, "notes": ["MoO2Cl(SMe2)⁻ has 1 stretched or broken S–C bond (4.43 Å) and 1 new Mo–C contact at a bonding distance (2.17 Å).", "In ωB97M-V a singlet form of MoO2Cl(SMe2)⁻ with its dimethyl sulfide whole lies 0.99 eV higher at 0 K, and gives an affinity of 1.66 eV."]}, {"species": "Cl", "name": "chlorine atom", "spins": {"Cl": "doublet", "Cl⁺": "triplet", "Cl⁻": "singlet"}, "in_ωB97M-V_eV": {"adiabatic ionisation energy": 12.99, "adiabatic electron affinity": 3.59}}], "thresholds": [{"bond dissociation energy at 0 K": "MoO2Cl2(SMe2) → MoO2Cl(SMe2) + Cl", "eV": {"ωB97M-V": 3.22, "PBE0-D3(BJ)": 3.34, "r²SCAN-D4": 3.56, "B2GP-PLYP-D3(BJ)": 3.56}, "agreement": "They agree on its sign, and span 0.34 eV (11% of ωB97M-V's).", "of_which_eV": {"zero-point": -0.07, "spin–orbit": -0.04}}, {"dissociative ionisation": "e⁻ + MoO2Cl2(SMe2) → MoO2Cl(SMe2)⁺ + Cl + 2 e⁻", "eV": {"ωB97M-V": 10.61, "PBE0-D3(BJ)": 10.57, "r²SCAN-D4": 10.63, "B2GP-PLYP-D3(BJ)": 10.55}, "agreement": "They agree on its sign, and span 0.08 eV (1% of ωB97M-V's).", "of_which_eV": {"zero-point": -0.05, "spin–orbit": -0.04}, "dissociation_energy_of_MoO2Cl2(SMe2)⁺_into_these_in_ωB97M-V_eV": 2.34}, {"dissociative ionisation": "e⁻ + MoO2Cl2(SMe2) → MoO2Cl(SMe2) + Cl⁺ + 2 e⁻", "eV": {"ωB97M-V": 16.21, "PBE0-D3(BJ)": 16.31, "r²SCAN-D4": 16.59, "B2GP-PLYP-D3(BJ)": 16.45}, "agreement": "They agree on its sign, and span 0.38 eV (2% of ωB97M-V's).", "of_which_eV": {"zero-point": -0.07, "spin–orbit": -0.01}, "dissociation_energy_of_MoO2Cl2(SMe2)⁺_into_these_in_ωB97M-V_eV": 7.93}, {"dissociative attachment": "e⁻ + MoO2Cl2(SMe2) → MoO2Cl(SMe2)⁻ (rearranged) + Cl", "eV": {"ωB97M-V": 0.57, "PBE0-D3(BJ)": 0.71, "r²SCAN-D4": 0.73, "B2GP-PLYP-D3(BJ)": 0.69}, "agreement": "They agree on its sign, and span 0.16 eV (28% of ωB97M-V's).", "of_which_eV": {"zero-point": -0.14, "spin–orbit": -0.04}, "dissociation_energy_of_MoO2Cl2(SMe2)⁻_into_these_in_ωB97M-V_eV": 3.12}, {"dissociative attachment": "e⁻ + MoO2Cl2(SMe2) → MoO2Cl(SMe2) + Cl⁻", "eV": {"ωB97M-V": -0.37, "PBE0-D3(BJ)": -0.18, "r²SCAN-D4": -0.01, "B2GP-PLYP-D3(BJ)": 0.06}, "agreement": "They disagree on its sign, and span 0.43 eV (116% of ωB97M-V's).", "of_which_eV": {"zero-point": -0.07, "spin–orbit": 0.0}, "dissociation_energy_of_MoO2Cl2(SMe2)⁻_into_these_in_ωB97M-V_eV": 2.18}, {"ion pair": "e⁻ + MoO2Cl2(SMe2) → MoO2Cl(SMe2)⁺ + Cl⁻ + e⁻", "eV": {"ωB97M-V": 7.03, "PBE0-D3(BJ)": 7.05, "r²SCAN-D4": 7.06, "B2GP-PLYP-D3(BJ)": 7.04}, "agreement": "They agree on its sign, and span 0.03 eV (0% of ωB97M-V's).", "of_which_eV": {"zero-point": -0.05, "spin–orbit": 0.0}}]}, {"parts": [{"species": "MoO2Cl2", "name": "dichlorodioxomolybdenum", "spins": {"MoO2Cl2": "singlet", "MoO2Cl2⁺": "doublet", "MoO2Cl2⁻": "doublet"}, "in_ωB97M-V_eV": {"adiabatic ionisation energy": 11.66, "adiabatic electron affinity": 2.79}}, {"species": "Me2S", "name": "dimethyl sulfide", "spins": {"Me2S": "singlet", "Me2S⁺": "doublet"}, "in_ωB97M-V_eV": {"adiabatic ionisation energy": 8.57}, "notes": ["No form of Me2S⁻ was found that holds its electron and lies less than 1 eV above Me2S, in ωB97X-D3(BJ) and without zero-point energy."]}], "thresholds": [{"bond dissociation energy at 0 K": "MoO2Cl2(SMe2) → MoO2Cl2 + Me2S", "eV": {"ωB97M-V": 0.55, "PBE0-D3(BJ)": 0.62, "r²SCAN-D4": 0.59, "B2GP-PLYP-D3(BJ)": 0.69}, "agreement": "They agree on its sign, and span 0.14 eV (25% of ωB97M-V's).", "of_which_eV": {"zero-point": -0.07, "spin–orbit": 0.0}}, {"dissociative ionisation": "e⁻ + MoO2Cl2(SMe2) → MoO2Cl2⁺ + Me2S + 2 e⁻", "eV": {"ωB97M-V": 12.22, "PBE0-D3(BJ)": 12.1, "r²SCAN-D4": 11.96, "B2GP-PLYP-D3(BJ)": 12.65}, "agreement": "They agree on its sign, and span 0.69 eV (6% of ωB97M-V's).", "of_which_eV": {"zero-point": -0.1, "spin–orbit": 0.0}, "dissociation_energy_of_MoO2Cl2(SMe2)⁺_into_these_in_ωB97M-V_eV": 3.94}, {"dissociative ionisation": "e⁻ + MoO2Cl2(SMe2) → MoO2Cl2 + Me2S⁺ + 2 e⁻", "eV": {"ωB97M-V": 9.12, "PBE0-D3(BJ)": 9.06, "r²SCAN-D4": 8.97, "B2GP-PLYP-D3(BJ)": 9.21}, "agreement": "They agree on its sign, and span 0.24 eV (3% of ωB97M-V's).", "of_which_eV": {"zero-point": -0.11, "spin–orbit": 0.0}, "dissociation_energy_of_MoO2Cl2(SMe2)⁺_into_these_in_ωB97M-V_eV": 0.84}, {"dissociative attachment": "e⁻ + MoO2Cl2(SMe2) → MoO2Cl2⁻ + Me2S", "eV": {"ωB97M-V": -2.23, "PBE0-D3(BJ)": -1.98, "r²SCAN-D4": -1.82, "B2GP-PLYP-D3(BJ)": -1.69}, "agreement": "They agree on its sign, and span 0.54 eV (24% of ωB97M-V's).", "of_which_eV": {"zero-point": -0.1, "spin–orbit": 0.0}, "dissociation_energy_of_MoO2Cl2(SMe2)⁻_into_these_in_ωB97M-V_eV": 0.31}, {"ion pair": "e⁻ + MoO2Cl2(SMe2) → MoO2Cl2⁻ + Me2S⁺ + e⁻", "eV": {"ωB97M-V": 6.33, "PBE0-D3(BJ)": 6.46, "r²SCAN-D4": 6.56, "B2GP-PLYP-D3(BJ)": 6.83}, "agreement": "They agree on its sign, and span 0.50 eV (8% of ωB97M-V's).", "of_which_eV": {"zero-point": -0.14, "spin–orbit": 0.0}}]}], "notes": ["In ωB97M-V the lowest dissociative ionisation here is e⁻ + MoO2Cl2(SMe2) → MoO2Cl2 + Me2S⁺ + 2 e⁻, at 9.12 eV. It's the lowest in the other methods too.", "In ωB97M-V the lowest dissociative attachment here is e⁻ + MoO2Cl2(SMe2) → MoO2Cl2⁻ + Me2S, at -2.23 eV. It's the lowest in the other methods too."]}, "structures": [{"species": "MoO2Cl2(SMe2)", "spin": "singlet", "in_ωB97X-D3(BJ)": {"parts": [{"part": "Mo", "count": 1, "Hirshfeld_charge_e": 0.8}, {"part": "O", "count": 2, "distances_Å": {"Mo–O": 1.669}, "Hirshfeld_charge_e": -0.32}, {"part": "Cl", "count": 1, "distances_Å": {"Mo–Cl": 2.28}, "Hirshfeld_charge_e": -0.21}, {"part": "Cl", "count": 1, "distances_Å": {"Mo–Cl": 2.335}, "Hirshfeld_charge_e": -0.24}, {"part": "SMe2", "count": 1, "distances_Å": {"Mo–S": 2.59}, "Hirshfeld_charge_e": 0.3}], "angles_degrees": {"Cl–Mo–Cl": [90], "Cl–Mo–O": [104, 121, 123], "Cl–Mo–S": [77, 167], "O–Mo–O": [109], "O–Mo–S": [83, 85]}, "zero_point_energy_eV": 2.409, "atoms_Å": "Mo 0.000 0.000 0.000; O 0.886 -1.406 -0.156; O -0.458 0.524 -1.518; Cl -1.958 -0.699 0.935; Cl 0.296 1.522 1.745; C 2.649 0.346 -2.136; S 2.274 1.108 -0.558; C 1.806 2.753 -1.090; H 1.789 0.445 -2.813; H 2.840 -0.717 -1.938; H 3.545 0.813 -2.567; H 0.990 2.691 -1.823; H 1.468 3.297 -0.199; H 2.682 3.256 -1.522"}}, {"species": "MoO2Cl2(SMe2)⁺", "spin": "doublet", "⟨S²⟩_in_ωB97M-V": 0.76, "starts_relaxed": {"by the learned potential": 25, "by DFT": 4}, "in_ωB97X-D3(BJ)": {"parts": [{"part": "Mo", "count": 1, "Hirshfeld_charge_e": 0.86, "Hirshfeld_spin": 0.8}, {"part": "O", "count": 1, "distances_Å": {"Mo–O": 1.959}, "Hirshfeld_charge_e": -0.27, "Hirshfeld_spin": 0.04}, {"part": "O", "count": 1, "distances_Å": {"Mo–O": 1.632}, "Hirshfeld_charge_e": -0.24, "Hirshfeld_spin": -0.02}, {"part": "Cl", "count": 1, "distances_Å": {"Mo–Cl": 2.214}, "Hirshfeld_charge_e": -0.07, "Hirshfeld_spin": 0.04}, {"part": "Cl", "count": 1, "distances_Å": {"Mo–Cl": 2.239}, "Hirshfeld_charge_e": -0.12, "Hirshfeld_spin": 0.11}, {"part": "SMe2", "count": 1, "distances_Å": {"Mo–S": 3.195}, "Hirshfeld_charge_e": 0.83, "Hirshfeld_spin": 0.03}], "angles_degrees": {"Cl–Mo–Cl": [113], "Cl–Mo–O": [94, 108, 113, 119], "Cl–Mo–S": [71, 125], "O–Mo–O": [106], "O–Mo–S": [23, 109]}, "zero_point_energy_eV": 2.406, "atoms_Å": "Mo 0.000 0.000 0.000; O 1.496 -0.479 -1.172; O -0.725 1.291 -0.686; Cl -1.227 -1.740 0.607; Cl 1.337 0.748 1.633; C 3.697 -1.028 -2.385; S 3.032 -0.147 -0.998; C 3.148 1.534 -1.555; H 3.175 -0.729 -3.303; H 3.565 -2.100 -2.181; H 4.771 -0.791 -2.434; H 2.655 1.637 -2.531; H 2.669 2.164 -0.792; H 4.218 1.784 -1.616"}}, {"species": "MoO2Cl2(SMe2)⁻", "spin": "doublet", "⟨S²⟩_in_ωB97M-V": 0.75, "starts_relaxed": {"by the learned potential": 25, "by DFT": 3}, "in_ωB97X-D3(BJ)": {"parts": [{"part": "Mo", "count": 1, "Hirshfeld_charge_e": 0.67, "Hirshfeld_spin": 0.79}, {"part": "O", "count": 2, "distances_Å": {"Mo–O": 1.702}, "Hirshfeld_charge_e": -0.43, "Hirshfeld_spin": 0.03}, {"part": "Cl", "count": 2, "distances_Å": {"Mo–Cl": 2.352}, "Hirshfeld_charge_e": -0.33, "Hirshfeld_spin": 0.07}, {"part": "SMe2", "count": 1, "distances_Å": {"Mo–S": 5.086}, "Hirshfeld_charge_e": -0.11, "Hirshfeld_spin": 0.0}], "angles_degrees": {"Cl–Mo–Cl": [95], "Cl–Mo–O": [110, 111], "Cl–Mo–S": [68, 85], "O–Mo–O": [117], "O–Mo–S": [53, 164]}, "zero_point_energy_eV": 2.335, "atoms_Å": "Mo 0.000 0.000 0.000; O -0.297 1.431 -0.872; O -0.942 -1.355 -0.397; Cl -0.069 0.430 2.312; Cl 2.290 -0.524 -0.042; C 2.348 3.130 0.756; S 1.563 4.702 1.148; C -0.155 4.166 1.180; H 2.141 2.381 1.533; H 1.993 2.747 -0.210; H 3.432 3.305 0.704; H -0.773 5.056 1.372; H -0.438 3.715 0.219; H -0.318 3.426 1.976"}}], "notes_on_the_results": {"doubts": ["The triplet of MoOCl2(SMe2) lies too close to its singlet to be sure of its spin."]}, "run_times": ["ωB97X-D3(BJ) relaxations of a neutral species, with its vibrations, and its single points in four functionals and with spin–orbit coupling, and its ions at that structure, its Hartree–Fock orbitals and its dipole in small fields, in PySCF, 3 runs (13 to 14 atoms): 1,067 to 1,706 s each on 8 vCPUs (AMD EPYC, Intel Xeon).", "search over the ions' shapes, conformers and spins, with the learned potential OrbMol-v2, 5 runs (5 to 14 atoms): 21 to 76 s each on 4 vCPUs (AMD EPYC).", "ωB97X-D3(BJ) relaxations of a cation, with its vibrations, and its single points in four functionals and with spin–orbit coupling, in PySCF, 3 runs (13 to 14 atoms): 686 to 1,836 s each on 8 vCPUs (AMD EPYC).", "ωB97X-D3(BJ) relaxations of an anion, with its vibrations, and its single points in four functionals and with spin–orbit coupling, in PySCF, 6 runs (13 to 14 atoms): 745 to 1,985 s each on 8 vCPUs (AMD EPYC, Intel Xeon).", "search over shapes, conformers and spins, with the learned potential OrbMol-v2, 2 runs (13 atoms): 51 to 92 s each on 4 vCPUs (AMD EPYC).", "ωB97X-D3(BJ) relaxations of a neutral species, with its vibrations, and its single points in four functionals and with spin–orbit coupling, and its ions at that structure, its Hartree–Fock orbitals and its dipole in small fields, in PySCF, 4 runs (1 to 9 atoms): 20 to 1,009 s each on 4 vCPUs (AMD EPYC).", "ωB97X-D3(BJ) relaxations of a cation, with its vibrations, and its single points in four functionals and with spin–orbit coupling, in PySCF, 4 runs (1 to 9 atoms): 7 to 1,059 s each on 4 vCPUs (AMD EPYC).", "ωB97X-D3(BJ) relaxations of an anion, with its vibrations, and its single points in four functionals and with spin–orbit coupling, in PySCF, 3 runs (1 to 5 atoms): 10 to 592 s each on 4 vCPUs (AMD EPYC).", "ωB97X-D3(BJ) relaxations of an anion, in PySCF (9 atoms): 109 s on 4 vCPUs (AMD EPYC)."]}